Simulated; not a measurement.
{"formula": "Mn2InTaO6", "space_group": "R3", "property": "lattice thermal conductivity", "of": {"temperature_K": 300}, "method": {"name": "the phonons' Boltzmann equation with three-phonon, four-phonon and isotope scattering but none by spins, and wave-like tunnelling between branches, on forces from r²SCAN+U", "program": "The DFT code, phono3py 4.13 and FourPhonon 1.3, with our own scripts for the force constants", "known_error": "In our test of r²SCAN near 300 K on 44 crystals that are bonded in three dimensions, it lay typically 13% above single crystals' measured values and 50% above polycrystals', and one in ten was off by a factor of 2. None of those was a metal or a magnet, or held hydrogen."}, "notes": ["The crystal is taken as perfectly ordered, and any mixing of its elements on one kind of site, as in a solid solution, would usually lower the conductivity, and greatly if their masses differ widely.", "The conductivity is a mean over directions, for the perfect lattice as it is at 0 K, whether or not that survives to this temperature.", "The force constants were fitted to the forces in 142 randomly displaced supercells, with Born charges found by perturbation theory with PBEsol+U, on the crystal as relaxed in that, with a U of 3.9 eV on Mn.", "The forces are those of the ferrimagnetic state that was calculated, at 0 K. Heat that the spins carry is left out, and so is their scattering of phonons. That scattering would lower the lattice's part, above all where the spins are disordered. In our test at 300 K, MnF₂, MnO and MnTe, and NiO and Fe₂O₃ with a U, came out at 0.7 to 1.4 times their measured conductivities, but Cr₂O₃ at 3.4 times.", "The strongest bonds set the cubic forces' share, which says little of a loosely held atom.", "The carriers' medians are weighted by the heat that each mode carries, and that of the free path needn't be the product of the other two. These medians follow whichever modes still carry the heat, so more scattering can raise them.", "Branches are counted from the lowest at each wavevector.", "The phonons' mesh has 1,089 wavevectors, and a listed mode's share of the heat is that of all its equivalent wavevectors together. The modes nearest Γ also stand for the longer waves that the mesh misses, so their shares, and those of the lowest frequencies, depend on the mesh.", "Tunnelling between branches is in the conductivity, and is left out of the shares of the heat and of the medians.", "An element's sites are numbered in the order in which the structure lists them.", "The heat capacity and the diffusivity too are the vibrations' alone.", "Wavevectors q are in the reciprocal axes of the conventional cell.", "The values leave out spin–orbit coupling.", "The remaining notes are on the crystal's structure and ground state.", "In our tests on oxides of divalent Mn or Ni, the gap in r²SCAN with a U was mostly too narrow, by up to 1.8 eV.", "r²SCAN+U can choose the wrong magnetic order, or give one to a crystal that really has none."], "structure": {"cell": {"a": 5.389, "c": 14.215}, "sites": [["Mn", "3a", 0, 0, 0], ["Mn", "3a", 0, 0, 0.4966], ["In", "3a", 0, 0, 0.7178], ["Ta", "3a", 0, 0, 0.2148], ["O", "9b", 0.0001, 0.3727, 0.9484], ["O", "9b", 0.0539, 0.6829, 0.7868]], "relaxed_in": "r²SCAN+U (U = 1.7 eV on Mn)", "starting_structure": "a calculated one from the Alexandria database"}, "values": {"conductivity_W_per_m_K": 5.4, "conductivity_by_axis_W_per_m_K": {"a": 5.3, "b": 5.3, "c": 5.4}, "isotopically_pure_conductivity_W_per_m_K": 5.4, "conductivity_in_100_nm_grains_W_per_m_K": 3.3, "conductivity_by_axis_within_one_100_nm_grain_W_per_m_K": {"a": 3.4, "b": 3.4, "c": 3.2}, "frequency_below_which_heat_is_carried_in_100_nm_grains_cm-1": {"50%": 71, "90%": 198}, "percent_of_heat_by_the_lowest_three_branches_in_100_nm_grains": 74, "lattice_thermal_diffusivity_mm2_per_s": 1.9, "isochoric_heat_capacity_MJ_per_m3_K": 2.78, "heat_carriers": {"median_free_path_nm": 60, "median_speed_km_per_s": 3.0, "median_lifetime_ps": 14, "percent_of_heat_capacity_that_carries_half_the_heat": 0.37}, "frequency_below_which_heat_is_carried_cm-1": {"50%": 54, "90%": 145}, "percent_of_heat_by_frequency_cm-1": {"0 to 25": 9, "25 to 50": 38, "50 to 75": 24, "75 to 100": 13, "100 to 125": 4, "125 to 150": 4, "150 to 175": 2, "175 to 200": 1, "200 to 225": 1, "225 to 250": 1, "over 250": 4}, "percent_of_heat_by_branch": {"1": 24, "2": 28, "3": 32, "4": 2, "5": 2, "6": 2, "7 to 30": 10}, "modes_that_carry_the_most_heat": [{"branch": 3, "at": "q = (1/11, 0, 0)", "equivalent_wavevectors": 6, "frequency_cm-1": 42, "speed_km_per_s": 6.3, "lifetime_ps": 42, "percent_of_heat": 10.2}, {"branch": 3, "at": "q = (0, 0, 1/3)", "equivalent_wavevectors": 2, "frequency_cm-1": 45, "speed_km_per_s": 5.6, "lifetime_ps": 60, "percent_of_heat": 5.5}, {"branch": 1, "at": "q = (1/11, 0, 0)", "equivalent_wavevectors": 6, "frequency_cm-1": 19, "speed_km_per_s": 3.0, "lifetime_ps": 72, "percent_of_heat": 4.0}, {"branch": 2, "at": "q = (1/11, 0, 0)", "equivalent_wavevectors": 6, "frequency_cm-1": 22, "speed_km_per_s": 3.3, "lifetime_ps": 56, "percent_of_heat": 3.8}, {"branch": 2, "at": "q = (1/11, 0, 1/3)", "equivalent_wavevectors": 6, "frequency_cm-1": 32, "speed_km_per_s": 3.0, "lifetime_ps": 64, "percent_of_heat": 3.6}, {"branch": 1, "at": "q = (0, 1/11, 1/3)", "equivalent_wavevectors": 6, "frequency_cm-1": 31, "speed_km_per_s": 3.0, "lifetime_ps": 55, "percent_of_heat": 3.1}, {"branch": 3, "at": "q = (1/11, 0, 1/3)", "equivalent_wavevectors": 6, "frequency_cm-1": 61, "speed_km_per_s": 5.7, "lifetime_ps": 15, "percent_of_heat": 3.0}, {"branch": 3, "at": "q = (0, 1/11, 1/3)", "equivalent_wavevectors": 6, "frequency_cm-1": 61, "speed_km_per_s": 5.7, "lifetime_ps": 14, "percent_of_heat": 3.0}], "heat_capacity_weighted_anharmonic_linewidth_percent_of_frequency": 3.0, "cubic_forces_at_classical_thermal_displacements_percent_of_harmonic": 16, "four_phonon_percent_of_heat_carrying_phonons_scattering": 8, "tunnelling_percent_of_conductivity": 8}, "ground_state": {"method": "r²SCAN+U", "program": "dft", "energy_above_hull_meV_per_atom": 21, "magnetic_order": "ferrimagnetic"}, "notes_on_the_results": {"notes": ["The conductivity would be 8% higher without four-phonon scattering, and unchanged in the relaxation-time approximation.", "Our own correction for the longest sound waves, which phono3py's mesh samples poorly, gives 16% of the conductivity.", "The grains' walls are taken to scatter every phonon. The conductivity in grains includes 0.43 W/(m K) of tunnelling, which was calculated again with the walls' scattering added to the modes' widths. The values by axis within one grain include tunnelling.", "Tunnelling isn't calculated again for the mean values without four-phonon scattering and with one isotope of each element, but is held at 0.43 W/(m K).", "By the fitted force constants, the lowest optical mode at Γ is 119 cm⁻¹, moving the atoms mostly along c, with 71% of its kinetic energy on Mn (63% on Mn2) and 19% on Ta; and the lowest mode of the waves that double the cell, at q = (0, 1/2, 1), is 79 cm⁻¹, with 45% of its kinetic energy on Ta, 26% on Mn (16% on Mn2 and 11% on Mn1), 17% on In and 12% on O. A mode can be low because its atoms are heavy, so these shares needn't show which atom is held most loosely.", "A separate calculation of its harmonic spectrum, by frozen waves, found no imaginary mode at its own wavevectors."]}, "run_times": {"this_property": ["Drawing of randomly displaced supercells: 2 s on 4 vCPUs (AMD EPYC).", "r²SCAN+U single point, 110 runs (spin-polarised): from 10 s (30 atoms, 18 k-points) to 19 s (50 atoms, 9 k-points) on 16 vCPUs (AMD EPYC), summing to 25 min.", "r²SCAN+U single point, 36 runs (30 atoms, spin-polarised): from 16 s (9 k-points) to 26 s (12 k-points) on 4 vCPUs (AMD EPYC), summing to 13 min.", "PBEsol+U single point, 2 runs (10 atoms, spin-polarised): 8 s (98 k-points) and 17 s (7×7×7 k-mesh) on 4 vCPUs (AMD EPYC).", "PBEsol+U relaxation (10 atoms, 98 k-points, spin-polarised, 6 steps): 18 s on 4 vCPUs (AMD EPYC).", "PBEsol+U single point with band energies (10 atoms, 7×7×7 k-mesh, bands at 92 k-points, spin-polarised): 14 s on 16 vCPUs (AMD EPYC).", "PBEsol+U single point with band energies, 2 runs (10 atoms, 7×7×7 k-mesh, spin-polarised): 17 s (bands at 10 k-points) and 17 s (bands at 7 k-points) on 4 vCPUs (AMD EPYC).", "PBEsol+U DFPT permittivity and Born charges with their ground state (10 atoms, 5×5×5 k-mesh, further k-points of its own for the field's response, spin-polarised): 21 s on 16 vCPUs (AMD EPYC).", "phono3py and FourPhonon, phonon Boltzmann transport with three-phonon scattering and randomly sampled four-phonon processes, after a fit of force constants to given forces (10 atoms, 1,089 three-phonon q-points): 4.0 min on 16 vCPUs (Intel Xeon).", "Together these used 8.7 vCPU-hours."]}}